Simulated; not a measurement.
{"material": "amorphous Al₀.₈Y₀.₂O₁.₅ on GaN", "family": "amorphous insulators on GaN and silicon carbide", "design": {"channel": "GaN", "host": "Al", "guest": "Y", "share": 0.2, "nitrogen": 0}, "what": "one cell of amorphous Al₀.₈Y₀.₂O₁.₅", "formula": "Al37Y9O69", "method": "Quenched from the melt with the learned potential PET-MAD, which also gave the vibrations, and relaxed with its cell in r²SCAN (our DFT code). The gap with vibrations is from one snapshot, so its difference from the gap at rest is noisy. A gap is at Γ. It passes over one filled level for every 20 anions, and up to as many empty ones that are spread over fewer than ten atoms. Our DFT code is version 0.2.0, and VASP is version 6.6.1, in our patched build r10. PET-MAD gives forces in two ways, as the gradient of its energy and by a quicker direct prediction, which needn't agree with it. This cell was quenched with the gradient, and the glasses in the method's own check against measurements with the direct forces. The optical permittivity is from r²SCAN in VASP.", "check_against_measurements": {"summary": "Barriers for holes were compared with 18 photoemission values from three groups, mostly of simple oxides on GaN. A change of insulator within one group's values was 0.63 eV off, against 1.03 eV for predicting no change, but among the metal oxides alone it was hardly better than predicting no change. Barriers for electrons failed the same check (1.6 eV off, no better than no change), and oxynitrides, the interface's own dipole and the other properties are unchecked.", "properties": {"barrier for holes": {"bar": "missed, with an error in a change of 0.63 eV, where 0.5 was allowed and predicting no change gives 1.03", "least_change_taken_as_resolved": "0.65 eV"}}, "failed": {"barrier for electrons": "an error in a change of 1.63 eV, against a bar of 0.50 and 1.60 for predicting no change"}}, "known_limit": "Against 12 measured cases on GaN and SiC, ten of this method's conduction edges were within about 0.8 eV, as often high as low. MgO's was about 3 eV too low, and that of an oxide of Al and Ti 1.5 eV too high. So a change in the barrier for electrons between insulators was no better than predicting none.", "caveats": ["By our own rule, a cell is partly crystallised if its cations' strongest Bragg peak is over half a perfect crystal's. Glassy ones have 0.15 to 0.4 of it, and some lie between.", "The hybrid's gaps of these glasses can miss those of real films by about 2 eV either way. Silica's is 9.9 eV against a measured 8.9 (Afanas'ev and Stesmans, 2000), and MgO's barriers on GaN are 2.3 eV for holes and 0.1 for electrons, against a measured 1.2 and 2.8 (Supardan and colleagues, 2019)."], "quench_ps": 13.8, "partly_crystallised": false, "density_g_cm3": 3.604, "optical_permittivity_zz": 2.985, "gap_ev": {"r2scan": 4.665, "hse06": 5.703, "dielectric_dependent_pbe0": 7.29, "dielectric_dependent_pbe0_with_vibrations": 6.987}, "cations": {"Al": {"anions_around": 4.486, "median_bond_angstrom": 1.804}, "Y": {"anions_around": 6.778, "median_bond_angstrom": 2.331}}, "largest_force_left_ev_angstrom": 0.025, "structure_from_learned_potential": {"lattice_angstrom": [[11.014, 0.0, 0.0], [0.0, 11.014, 0.0], [0.0, 0.0, 11.014]], "sites_fractional": [["O", 0.4455, 0.944, 0.393], ["O", 0.8225, 0.6159, 0.1954], ["O", 0.6643, 0.4823, 0.0036], ["O", 0.0524, 0.2457, 0.1614], ["Al", 0.4893, 0.3658, 0.3031], ["O", 0.8203, 0.1432, 0.8062], ["O", 0.7368, 0.919, 0.7499], ["Al", 0.695, 0.7567, 0.1845], ["Al", 0.7086, 0.4936, 0.1606], ["Al", 0.2567, 0.235, 0.4518], ["O", 0.4976, 0.831, 0.6675], ["Al", 0.8651, 0.9929, 0.8095], ["Al", 0.4716, 0.8396, 0.0521], ["O", 0.4874, 0.6828, 0.0004], ["Al", 0.6188, 0.9381, 0.6464], ["O", 0.7946, 0.5003, 0.6831], ["Al", 0.5033, 0.669, 0.6781], ["Al", 0.5324, 0.2117, 0.5788], ["Al", 0.841, 0.1935, 0.6569], ["Al", 0.6922, 0.227, 0.3196], ["O", 0.1143, 0.4193, 0.9976], ["O", 0.9734, 0.0477, 0.302], ["O", 0.2883, 0.2564, 0.0528], ["O", 0.7055, 0.2416, 0.6018], ["Al", 0.2446, 0.774, 0.1261], ["Al", 0.754, 0.6549, 0.6686], ["O", 0.9673, 0.2962, 0.6554], ["O", 0.6384, 0.3455, 0.2191], ["O", 0.5668, 0.9245, 0.9392], ["O", 0.4404, 0.6886, 0.4019], ["O", 0.8831, 0.3692, 0.8778], ["Al", 0.1036, 0.4298, 0.4411], ["O", 0.1281, 0.6676, 0.5374], ["Y", 0.664, 0.4272, 0.5449], ["Y", 0.8613, 0.8857, 0.4013], ["O", 0.0377, 0.8974, 0.4932], ["Al", 0.9549, 0.4418, 0.9968], ["Al", 0.0413, 0.0077, 0.6006], ["O", 0.8499, 0.3897, 0.1126], ["O", 0.8266, 0.8785, 0.188], ["O", 0.715, 0.7323, 0.0213], ["O", 0.382, 0.1709, 0.5241], ["O", 0.8477, 0.9083, 0.9456], ["O", 0.2401, 0.4981, 0.3809], ["Al", 0.601, 0.6339, 0.3866], ["Y", 0.4605, 0.0891, 0.8844], ["O", 0.232, 0.0636, 0.2221], ["O", 0.968, 0.5038, 0.49], ["O", 0.5768, 0.2657, 0.4214], ["O", 0.5231, 0.5532, 0.7957], ["Y", 0.7204, 0.2859, 0.9545], ["Al", 0.7008, 0.8405, 0.8954], ["Al", 0.9443, 0.3333, 0.2283], ["Y", 0.932, 0.7382, 0.0763], ["O", 0.1589, 0.1137, 0.5803], ["Y", 0.2228, 0.4223, 0.1806], ["O", 0.5338, 0.0739, 0.6746], ["O", 0.2087, 0.7609, 0.7744], ["O", 0.0942, 0.2631, 0.3955], ["O", 0.2662, 0.6087, 0.0939], ["Al", 0.9937, 0.6172, 0.6012], ["Al", 0.1289, 0.2542, 0.6664], ["O", 0.743, 0.5347, 0.39], ["Al", 0.5987, 0.9328, 0.3669], ["O", 0.157, 0.2288, 0.8158], ["O", 0.4192, 0.4591, 0.1888], ["O", 0.6618, 0.0711, 0.2925], ["O", 0.5947, 0.6146, 0.2116], ["O", 0.6765, 0.7822, 0.3498], ["O", 0.3456, 0.2695, 0.303], ["O", 0.0114, 0.9731, 0.7516], ["O", 0.8769, 0.7248, 0.603], ["O", 0.9718, 0.7216, 0.3493], ["Al", 0.3415, 0.1619, 0.1705], ["Al", 0.2202, 0.319, 0.9241], ["Al", 0.4602, 0.4023, 0.7953], ["Al", 0.083, 0.0909, 0.186], ["O", 0.6859, 0.7032, 0.8051], ["O", 0.3617, 0.6129, 0.6142], ["Al", 0.9253, 0.429, 0.7392], ["Al", 0.8661, 0.9973, 0.0834], ["O", 0.0224, 0.0146, 0.0585], ["Al", 0.6142, 0.6122, 0.926], ["O", 0.3127, 0.4298, 0.8545], ["Al", 0.1132, 0.779, 0.4179], ["O", 0.5043, 0.4812, 0.4192], ["O", 0.4803, 0.1131, 0.1027], ["O", 0.3094, 0.019, 0.7908], ["Al", 0.3675, 0.557, 0.4593], ["Y", 0.1678, 0.9308, 0.8945], ["O", 0.1181, 0.7748, 0.0216], ["Al", 0.2463, 0.7247, 0.6262], ["O", 0.2013, 0.3536, 0.5614], ["O", 0.3992, 0.7666, 0.1923], ["Y", 0.3539, 0.993, 0.5986], ["O", 0.5866, 0.8888, 0.1671], ["O", 0.0174, 0.4663, 0.2789], ["O", 0.269, 0.8338, 0.5075], ["O", 0.6847, 0.9516, 0.5031], ["Al", 0.9657, 0.1656, 0.4068], ["O", 0.3213, 0.8909, 0.0221], ["O", 0.2032, 0.7983, 0.2862], ["O", 0.0408, 0.5376, 0.7327], ["Al", 0.3572, 0.8172, 0.3525], ["Al", 0.6168, 0.0432, 0.139], ["Al", 0.4355, 0.6109, 0.1402], ["O", 0.6228, 0.6366, 0.5713], ["O", 0.9123, 0.0948, 0.544], ["O", 0.8495, 0.2612, 0.3423], ["Y", 0.1669, 0.6021, 0.9007], ["O", 0.4973, 0.3551, 0.6464], ["O", 0.7479, 0.1072, 0.0686], ["O", 0.5367, 0.2785, 0.8757], ["O", 0.9664, 0.5932, 0.961], ["Al", 0.8991, 0.5749, 0.345]]}, "structure_after_r2scan": {"lattice_angstrom": [[10.938, 0.082, 0.078], [0.082, 11.206, -0.022], [0.078, -0.022, 10.912]], "sites_fractional": [["O", 0.4438, 0.9392, 0.3949], ["O", 0.8256, 0.6228, 0.1932], ["O", 0.6669, 0.4879, 0.0071], ["O", 0.0432, 0.2393, 0.1526], ["Al", 0.4908, 0.3678, 0.3013], ["O", 0.8181, 0.1424, 0.8073], ["O", 0.7351, 0.9211, 0.7498], ["Al", 0.6967, 0.7547, 0.1852], ["Al", 0.7124, 0.4969, 0.1674], ["Al", 0.2581, 0.2341, 0.4467], ["O", 0.5003, 0.831, 0.6656], ["Al", 0.8632, 0.9942, 0.8094], ["Al", 0.47, 0.8401, 0.0556], ["O", 0.4871, 0.6857, 0.9996], ["Al", 0.6191, 0.938, 0.6429], ["O", 0.7921, 0.4969, 0.6853], ["Al", 0.507, 0.6711, 0.6803], ["Al", 0.5322, 0.2125, 0.5766], ["Al", 0.8397, 0.1949, 0.6588], ["Al", 0.6903, 0.2238, 0.3141], ["O", 0.1135, 0.4221, 0.0012], ["O", 0.9716, 0.047, 0.2993], ["O", 0.2905, 0.2619, 0.0528], ["O", 0.7044, 0.2423, 0.6007], ["Al", 0.2428, 0.7727, 0.1278], ["Al", 0.7547, 0.6497, 0.6692], ["O", 0.9664, 0.295, 0.6573], ["O", 0.6381, 0.3419, 0.2123], ["O", 0.5665, 0.9284, 0.9455], ["O", 0.4373, 0.686, 0.4033], ["O", 0.8817, 0.3688, 0.8818], ["Al", 0.1033, 0.4256, 0.4409], ["O", 0.1319, 0.6681, 0.5399], ["Y", 0.6642, 0.4246, 0.5432], ["Y", 0.8609, 0.8867, 0.397], ["O", 0.0342, 0.8976, 0.4931], ["Al", 0.9529, 0.4447, 0.9983], ["Al", 0.0405, 0.0078, 0.5997], ["O", 0.8504, 0.3967, 0.119], ["O", 0.8268, 0.8785, 0.1875], ["O", 0.714, 0.7349, 0.0191], ["O", 0.3826, 0.1698, 0.5211], ["O", 0.8464, 0.9085, 0.945], ["O", 0.2403, 0.4964, 0.3842], ["Al", 0.6002, 0.6332, 0.3873], ["Y", 0.4624, 0.0934, 0.881], ["O", 0.2322, 0.0725, 0.2246], ["O", 0.9695, 0.505, 0.4907], ["O", 0.5759, 0.2681, 0.4187], ["O", 0.5269, 0.552, 0.7954], ["Y", 0.7161, 0.291, 0.9656], ["Al", 0.699, 0.8422, 0.8941], ["Al", 0.9455, 0.3316, 0.2296], ["Y", 0.9285, 0.7397, 0.0661], ["O", 0.1584, 0.1112, 0.5803], ["Y", 0.2266, 0.4288, 0.1805], ["O", 0.5345, 0.0743, 0.6717], ["O", 0.2078, 0.7592, 0.7778], ["O", 0.0916, 0.2613, 0.3922], ["O", 0.2673, 0.6099, 0.0961], ["Al", 0.9985, 0.6138, 0.6038], ["Al", 0.1286, 0.2514, 0.6654], ["O", 0.7441, 0.5269, 0.3782], ["Al", 0.5972, 0.9306, 0.3605], ["O", 0.1642, 0.2335, 0.8145], ["O", 0.4224, 0.4633, 0.1888], ["O", 0.6569, 0.0709, 0.2902], ["O", 0.5954, 0.6169, 0.2119], ["O", 0.6765, 0.7784, 0.3512], ["O", 0.3471, 0.274, 0.3008], ["O", 0.0117, 0.973, 0.7521], ["O", 0.8804, 0.7189, 0.612], ["O", 0.9713, 0.7189, 0.355], ["Al", 0.3415, 0.1671, 0.1693], ["Al", 0.2205, 0.3235, 0.9247], ["Al", 0.4617, 0.405, 0.7959], ["Al", 0.0824, 0.091, 0.1824], ["O", 0.6797, 0.7067, 0.8017], ["O", 0.3648, 0.6151, 0.618], ["Al", 0.9246, 0.4272, 0.7412], ["Al", 0.8684, 0.9968, 0.0844], ["O", 0.026, 0.0103, 0.056], ["Al", 0.6154, 0.6138, 0.926], ["O", 0.3131, 0.4345, 0.8577], ["Al", 0.1107, 0.7776, 0.4218], ["O", 0.506, 0.482, 0.4186], ["O", 0.4792, 0.113, 0.0997], ["O", 0.3118, 0.017, 0.7939], ["Al", 0.367, 0.5562, 0.4621], ["Y", 0.1684, 0.9265, 0.8956], ["O", 0.1175, 0.771, 0.0223], ["Al", 0.2487, 0.7268, 0.6284], ["O", 0.2, 0.3479, 0.5585], ["O", 0.3992, 0.7656, 0.1944], ["Y", 0.3532, 0.9949, 0.5967], ["O", 0.5853, 0.8889, 0.1729], ["O", 0.0201, 0.4624, 0.2787], ["O", 0.2674, 0.8356, 0.5118], ["O", 0.6853, 0.9508, 0.4976], ["Al", 0.9639, 0.1638, 0.4049], ["O", 0.3178, 0.888, 0.0271], ["O", 0.2015, 0.7986, 0.2893], ["O", 0.0437, 0.5299, 0.7324], ["Al", 0.356, 0.8152, 0.3554], ["Al", 0.6151, 0.0397, 0.1343], ["Al", 0.437, 0.6128, 0.1408], ["O", 0.6257, 0.6337, 0.5683], ["O", 0.9123, 0.0969, 0.545], ["O", 0.847, 0.2586, 0.3413], ["Y", 0.1683, 0.5999, 0.8998], ["O", 0.4945, 0.3545, 0.6454], ["O", 0.7482, 0.1052, 0.0684], ["O", 0.5375, 0.2824, 0.8774], ["O", 0.9649, 0.592, 0.9564], ["Al", 0.9023, 0.5751, 0.3428]]}, "run_times": ["r²SCAN and HSE06 on the channel's crystal in our DFT code (4 atoms): 11 s on 16 vCPUs (Intel Xeon).", "melt and quench of the insulator on the channel with PET-MAD, 10 runs (302 atoms): 783 to 1,766 s each on 16 vCPUs (AMD EPYC, Intel Xeon).", "r²SCAN relaxation of the stack in our DFT code, 10 runs (392 atoms): 323 to 1,390 s each on 16 vCPUs (AMD EPYC, Intel Xeon).", "melt, quench and vibrations of the glass with PET-MAD, on its energy's gradient, 6 runs (115 atoms): 5,129 to 5,191 s each on 4 vCPUs (AMD EPYC).", "r²SCAN relaxation of the glass in our DFT code, 6 runs (115 atoms): 86 to 581 s each on 16 vCPUs (AMD EPYC, Intel Xeon).", "levels of the glass in our DFT code, once with HSE06 and twice with dielectric-dependent PBE0, 6 runs (115 atoms): 126 to 533 s each on 16 vCPUs (AMD EPYC, Intel Xeon)."]}